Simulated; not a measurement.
{"step": "SiF4* → SiF3* + F*", "face": "TaSi₂(10-12)", "about": "Part of a network of reactions for the thermal atomic layer deposition of TaSi2 on itself. The slab was cut from the crystal at rev-vdW-DF2's lattice (a = 4.800, c = 6.586 Å), and is 7.6 Å thick, with its lowest 52% of atoms held and Si outermost. In rev-vdW-DF2 it had the lowest surface energy of 24 endings of 6 low-index faces that aren't polar, each in its smallest cell, at chemical potentials midway between those of the film's equilibria with its two neighbouring solids. In rev-vdW-DF2's tests of this slab with Cl, CO and an adatom, a finer k-mesh than the energies' moved an energy of adsorption by up to 0.009 eV (0.6%), a wider cell (where the site was the same) by 0.01 eV (0.7%), and more held layers by 0.06 eV (3.8%), where the percentages are of those energies' mean size.", "method": "Plane-wave PAW DFT in our DFT code. rev-vdW-DF2 made the structures and vibrations, from starts that learned potentials proposed, and r²SCAN+rVV10, optB88-vdW and RPBE are single points on those structures. optB88-vdW is close kin to rev-vdW-DF2, so their agreement shows little, and RPBE has no dispersion, so it binds large fragments too weakly. A star marks what is adsorbed. Each fragment is alone in its cell on a clean face, where a film that grows is crowded and rough. Energies are electronic, with no zero-point energy unless they say so. The slab is Ta27Si60, with its lowest 45 atoms held, in a cell of 1.53 nm² by 25 Å, with a dipole correction. Its k-mesh is 2×2 shifted for structures and 3×3 shifted for energies, which are extrapolated from a Gaussian smearing of 0.2 eV. Each energy had a search for lower electronic states. rev-vdW-DF2's also tested for a magnet, and the other methods have spin only where it found one. Wavenumbers are with the slab held still, so by the reduced mass the stretch of a bond to one of its atoms is too low, by up to about half where that atom is much the lighter. Reactants and products are each at their lowest found, and apart, from runs that aren't among those timed here. For a metal complex that any cycle doses, a whole silane, H2, O2, O3 and N2O, that is only among the forms in which it lands from the gas. Free molecules and solids were relaxed in rev-vdW-DF2 too, in cells and meshes of their own, and each method has one cutoff for them and the slab. Atoms count as bonded within 1.22 times the sum of their covalent radii plus 0.1 Å, and hollows of different stacking aren't told apart.", "search": "The learned potential PET-MAD began 18 scans and 40 guesses with the bonds half made, and refined the lowest, which it also tried at 24 other places. DFT tried 2 of the lowest paths, and a lower one may exist. Moves between sites and conformers are taken to be faster than the step. One calculator jumped between all these structures, which is the likely cause of any warning on its trajectory's energy.", "known_errors": ["Against 15 barriers of small molecules on Ru, Rh, Ir and NiAl, derived from measurements (three are those of functionals that match molecular beams, one of them RPBE), the mean absolute error was 0.41 eV (46% of the mean size) in rev-vdW-DF2, 0.50 (55%) in r²SCAN+rVV10, 0.35 (39%) in optB88-vdW and 0.16 (18%) in RPBE. On average rev-vdW-DF2 put the 7 from the gas 0.56 eV (77%) too low, the 5 splittings on the surface 0.29 eV (31%) too low and the 3 recombinations 0.28 eV (22%) too high. In rev-vdW-DF2, 29 differences between them of over 0.2 eV (0.87 on average) were 58% off, and 86% had the right sign. So rev-vdW-DF2 missed our pass mark (0.2 eV and 25%, with differences under 50% off and 85% right in sign). RPBE met it. Trends between faces are barely tested. No measured case had a halogen, a precursor or a large ligand, or was on Mo or a silicide.", "A random 162 steps were searched again on PET-MAD alone, about three times as hard and from another seed. In rev-vdW-DF2 its top was over 0.1 eV lower (about 14% of a typical barrier) in 24, and that much higher in 11. Only 10 of the lower ones were converged saddles that lead to the products, and those were at most 0.5 eV lower.", "As a test of the program alone, VASP made r²SCAN+rVV10 single points on the same structures for 1099 steps of smaller fragments without spin. Its barriers differed from our DFT code's by a mean 0.004 eV (0.6% of their mean size), and by at most 0.03."], "outcome": "The top is a saddle that was converged on DFT's forces, with a negative curvature along its mode. DFT relaxations from its two sides gave the structures before and after it. Those could stop at 0.05 eV/Å, so either may be a shelf and no true minimum.", "top_above_the_reactants_eV": {"rev-vdW-DF2": 0.65, "r²SCAN+rVV10": 0.67, "optB88-vdW": 0.63, "RPBE": 0.98, "range": "0.35 eV, 48% of their mean size (0.04 eV without RPBE)"}, "top_above_the_free_molecule_eV": {"rev-vdW-DF2": 0.42, "r²SCAN+rVV10": 0.4, "optB88-vdW": 0.33, "RPBE": 1.06, "range": "0.73 eV, 132% of their mean size (0.09 eV without RPBE)", "signs": "agree"}, "reaction_energy_eV": {"rev-vdW-DF2": -0.28, "r²SCAN+rVV10": -0.18, "optB88-vdW": -0.25, "RPBE": -0.08, "range": "0.20 eV, 101% of their mean size (0.10 eV without RPBE)", "signs": "agree"}, "rates": {"about": "By transition-state theory, at kT/h over the highest in free energy of the top and the two sides, with no tunnelling, diffusion or count of equivalent paths. Where two fragments meet, a constant is per site, and is to be multiplied by both coverages. The adsorbate's atoms vibrate harmonically on a rigid slab, with imaginary modes and those under 50 cm⁻¹ raised to that, which understates the entropy of what is loosely bound.", "°C": [200, 300, 400], "forward": {"rev-vdW-DF2_zero_point_change_to_the_top_eV": -0.04, "rev-vdW-DF2_prefactor_over_the_top_at_300_°C_per_s": "2.8e+11", "log10_rate_constant_per_s": {"rev-vdW-DF2": [4.9, 6.1, 6.9], "r²SCAN+rVV10": [4.7, 5.9, 6.7], "optB88-vdW": [5.1, 6.2, 7.0], "RPBE": [1.4, 3.1, 4.4], "range": [3.7, 3.1, 2.6], "range_without_RPBE": [0.4, 0.3, 0.3]}}, "backward": {"rev-vdW-DF2_zero_point_change_to_the_top_eV": 0.01, "rev-vdW-DF2_prefactor_over_the_top_at_300_°C_per_s": "1.1e+12", "log10_rate_constant_per_s": {"rev-vdW-DF2": [2.2, 3.9, 5.1], "r²SCAN+rVV10": [3.0, 4.5, 5.6], "optB88-vdW": [2.6, 4.2, 5.4], "RPBE": [0.7, 2.6, 4.0], "range": [2.3, 1.9, 1.6], "range_without_RPBE": [0.8, 0.6, 0.5]}}, "from_the_gas": {"about": "Of an ideal gas that is trapped at every collision, and then either leaves or takes this step, on 15 sites a nm².", "collisions_per_site_and_s_at_10_Pa": [7900.0, 7200.0, 6600.0], "log10_chance_per_collision": {"rev-vdW-DF2": [-8.0, -7.1, -6.4], "r²SCAN+rVV10": [-7.8, -6.9, -6.2], "optB88-vdW": [-7.0, -6.3, -5.7], "RPBE": [-14.8, -12.7, -11.2], "range": [7.8, 6.4, 5.5], "range_without_RPBE": [1.0, 0.8, 0.7]}}}, "in_rev-vdW-DF2": {"apart": {"SiF4*": "no bond to the slab", "F*": "F to 1 Si", "SiF3*": "Si to 1 Ta"}, "along_the_path": {"before": {"eV_against_the_top_on_the_structures_mesh": -0.62, "parting_Si2–F4_Å": 1.57, "bonded": "no bond to the slab"}, "top": {"eV_against_the_top_on_the_structures_mesh": 0.0, "parting_Si2–F4_Å": 1.73, "bonded": "Si to 1 Si; F to 1 Ta"}, "after": {"eV_against_the_top_on_the_structures_mesh": -0.46, "parting_Si2–F4_Å": 2.75, "bonded": "Si to 1 Si; F to 1 Ta"}}, "at_the_top": {"bonds_to_the_slab_Å": {"Si2–Si(s)": [2.59], "F4–Ta(s)": [2.32]}, "own_bonds_Å": {"F1–Si2": 1.6, "Si2–F3": 1.61, "Si2–F4": 1.73, "Si2–F5": 1.62}, "bader_charge_e": -0.44, "bader_charges_e": {"F1": -0.86, "Si2": 3.0, "F3": -0.84, "F4": -0.88, "F5": -0.86}, "work_function_eV": {"clean": 4.94, "with_it": 5.56}, "d_band_centre_of_the_bonded_atoms_when_clean_eV": 0.61, "largest_move_of_a_slab_atom_Å": 0.13, "wavenumbers_cm-1": "69i 32 60 71 104 138 202 248 333 349 425 514 765 826 878", "structure_Å": "F1 0.00 0.00 2.24; Si2 1.13 -1.12 2.01; F3 0.99 -2.03 3.33; F4 0.38 -2.37 1.09; F5 2.61 -0.55 2.37; Si(s) 1.73 -0.20 -0.33; Ta(s) 0.83 -2.77 -1.16"}}, "notes": ["SiF4* is taken as it lands from the gas, with no full bond from its Si to the slab. A form with one may be much lower, and may be the one in which it lands on another face."], "run_times": ["a search for a fragment's poses with the learned potential PET-MAD (92 atoms): 232 s on 16 vCPUs (AMD EPYC).", "a search for a step's saddles with the learned potential PET-MAD (92 atoms): 1,001 s on 16 vCPUs (AMD EPYC).", "rev-vdW-DF2 search for a saddle and its ends in our DFT code, with the learned potential PET-MAD choosing the steps (92 atoms): 915 s on 16 vCPUs (AMD EPYC).", "rev-vdW-DF2 relaxation of a slab in our DFT code (87 atoms): 36 s on 16 vCPUs (AMD EPYC).", "rev-vdW-DF2 single point on a slab in our DFT code, with a search for lower electronic states, 3 runs (87 to 92 atoms): 24 to 328 s each on 16 vCPUs (AMD EPYC).", "r²SCAN+rVV10 single point on a slab in our DFT code, with a search for lower electronic states, 2 runs (87 to 92 atoms): 135 to 164 s each on 16 vCPUs (AMD EPYC).", "optB88-vdW single point on a slab in our DFT code, with a search for lower electronic states, 2 runs (87 to 92 atoms): 43 to 63 s each on 16 vCPUs (AMD EPYC).", "RPBE single point on a slab in our DFT code, with a search for lower electronic states, 2 runs (87 to 92 atoms): 47 to 48 s each on 16 vCPUs (AMD EPYC).", "rev-vdW-DF2 force constants of an adsorbate by finite differences in our DFT code (92 atoms): 667 s on 16 vCPUs (AMD EPYC)."]}